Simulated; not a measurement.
{"formula": "Li2YBiTe4", "space_group": "P2/m", "property": "orbital make-up of the electronic states", "method": {"name": "r²SCAN+rVV10, with Löwdin's projections of the states", "program": "our DFT code", "known_error": "In our tests on 61 crystals, our DFT code and VASP agreed within 0.05 eV on a centre and 1 point on a share nine times in ten, but another choice of orbitals often changes a share by 10 to 60% of itself, and typically moves a centre by 0.1 eV, or by 0.3 for an early metal's d and 0.7 for a metal's p."}, "notes": ["Our DFT code projects the states on free atoms' orbitals, made orthogonal by Löwdin's method, and our own script averages over energy, so counts and shares are approximate.", "A shell's centre is the mean energy of the middle 80% of its filled states, over all its element's atoms, and its marks are the means around their 10% and 90% points. Its count includes its share of the bonds, so a formally empty shell has one too.", "Energies are from the valence-band top, and states are counted down to −17 eV. A shell may have gaps between its marks, so its centre is a mean and needn't be a level. Weight in a distant band can pull a mark far out, and the centre too.", "The shares of the highest filled and the lowest empty state are means over any states that are degenerate with them. Those within 0.3 eV can differ, since a flatter band nearby can outweigh that state.", "The rest of the states lies in shells that aren't named, such as most elements' outer s, or in no orbital, as between the atoms. Most metals' empty p shells aren't projected on, so their neighbours' counts and shares take in part of that weight.", "The d shell of Y is wide enough to take in part of the neighbours' states, so its weight in the filled states can be too high.", "These states are calculated without spin–orbit coupling, which would split Bi 6p and Te 5p.", "The remaining notes are on the crystal's structure and ground state.", "Without spin–orbit coupling, the gap in r²SCAN+rVV10 of a compound of Pb, Bi or Po can be far wider than the real one, as it is in PbTe and Bi₂Te₃.", "With spin–orbit coupling a gap in r²SCAN+rVV10 is usually too narrow, so it needn't be nearer the real one than the gap without."], "values": {"filled_shells": {"Y 4d": {"electrons_per_atom": 1.8, "centre_eV": null, "lower_mark_eV": null, "upper_mark_eV": -0.9}, "Bi 6s": {"electrons_per_atom": 2.0, "centre_eV": -10.5, "lower_mark_eV": -12.5, "upper_mark_eV": -3.8}, "Bi 6p": {"electrons_per_atom": 2.5, "centre_eV": null, "lower_mark_eV": null, "upper_mark_eV": -1.7}, "Te 5s": {"electrons_per_atom": 1.8, "centre_eV": -10.35, "lower_mark_eV": -11.3, "upper_mark_eV": -8.3}, "Te 5p": {"electrons_per_atom": 4.7, "centre_eV": -1.89, "lower_mark_eV": -3.6, "upper_mark_eV": -0.6}}, "shares_within_0.3_eV_of_the_valence_band_top_percent": {"Te 5p": 89, "Bi 6s": 5, "Y 4d": 3, "Bi 6p": 1, "the rest": 2}, "shares_within_0.3_eV_of_the_conduction_band_bottom_percent": {"Bi 6p": 48, "Te 5p": 16, "Y 4d": 12, "Te 5s": 6, "the rest": 18}, "shares_of_the_highest_filled_state_percent": {"Te 5p": 88, "Bi 6s": 10, "the rest": 1}, "shares_of_the_lowest_empty_state_percent": {"Bi 6p": 59, "Te 5s": 14, "Te 5p": 10, "the rest": 18}}, "structure": {"cell": {"a": 7.476, "b": 4.348, "c": 7.565, "beta": 109.72}, "sites": [["Li", "1a", 0, 0, 0], ["Li", "1f", 0, 0.5, 0.5], ["Y", "1e", 0.5, 0.5, 0], ["Bi", "1g", 0.5, 0, 0.5], ["Te", "2m", 0.2439, 0, 0.7505], ["Te", "2n", 0.2393, 0.5, 0.2428]], "relaxed_in": "r²SCAN+rVV10", "starting_structure": "a calculated one from the Alexandria database"}, "ground_state": {"method": "r²SCAN+rVV10", "program": "our DFT code", "energy_above_hull_meV_per_atom": 10, "magnetic_order": "none"}, "notes_on_the_results": {"notes": ["Part of Y 4d lies far down, among the s bands, which pull its lower mark down to −9.1 eV, and can pull its centre too, which comes out at −2.58 eV, so neither is given as a value.", "Part of Bi 6p lies far down, among the s bands, which pull its lower mark down to −9.2 eV, and can pull its centre too, which comes out at −3.69 eV, so neither is given as a value."]}, "run_times": {"this_property": ["Our DFT code, r²SCAN+rVV10 single point with density of states (8 atoms, 96 k-points, 832-point k-mesh for the density of states): 27 s on 16 vCPUs (Intel Xeon)."]}}